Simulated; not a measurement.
{"formula": "CaNiSn2", "space_group": "Cmcm", "property": "electric field gradients and quadrupole couplings", "method": {"name": "r²SCAN", "program": "our DFT code", "known_error": "In our tests on 74 crystals, 83 quadrupole couplings of various elements lay typically 10% from the measured ones, and within 25% four times in five, though small ones can be far off."}, "notes": ["The gradients are for atoms at rest. Vzz is the tensor's principal value of largest size. A coupling is the size of eQVzz/h, for the isotope's tabulated quadrupole moment Q (Stone, IAEA, INDC(NDS)-0833, 2021).", "Spin–orbit coupling is left out, which can move the gradients at and beside Sn. In our tests it moved some heavy elements' by next to nothing, and Bi's in Bi₂Se₃ by over half.", "The gradient at Ni is less sure than the known error says. In our repeats of gradients over 0.3 × 10²¹ V/m² that passed our other checks, our DFT code's and VASP's sizes differed by over a quarter at 17 of 48 sites of Ni and 12 of 44 of Ir, against 4% of all others."], "caution": "Some of these results are doubtful; see the notes after them.", "structure": {"cell": {"a": 4.209, "b": 11.281, "c": 7.31}, "sites": [["Ca", "4c", 0, 0.0598, 0.25], ["Ni", "4c", 0, 0.7902, 0.25], ["Sn", "8f", 0, 0.3492, 0.0467]], "relaxed_in": "r²SCAN", "starting_structure": "a guess, made by putting other elements into another crystal's structure, and relaxing or resizing it with learned potentials"}, "values": {"sites": {"Ca": {"Vzz_1e21_V_per_m2": -1.38, "asymmetry": 0.84, "Vzz_axis": "along b (towards a neighbouring Ni)", "isotope": "43Ca", "quadrupole_coupling_size_MHz": 1.36, "highest_NQR_line_MHz": 0.269}, "Ni": {"Vzz_1e21_V_per_m2": 2.18, "asymmetry": 0.1, "isotope": "61Ni", "quadrupole_coupling_size_MHz": 8.54, "highest_NQR_line_MHz": 4.28}, "Sn": {"Vzz_1e21_V_per_m2": 13.0, "asymmetry": 0.41}}}, "ground_state": {"method": "r²SCAN", "program": "our DFT code", "energy_above_hull_meV_per_atom": 7, "magnetic_order": "none"}, "notes_on_the_results": {"notes": ["At Ni and Sn, a coarser mesh of k-points may change the gradient by up to a quarter, or by 0.04 × 10²¹ V/m² where it is small.", "Where the asymmetry is near 1, Vzz's sign and axis say little."]}, "run_times": {"this_property": ["Our DFT code, r²SCAN single point with electric field gradients, 2 runs (8 atoms): 17 s (1,080 k-points) and 22 s (2,240 k-points) on 16 vCPUs (AMD EPYC)."]}}